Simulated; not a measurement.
{"formula": "La3MgCo", "space_group": "C2/m", "property": "magnetic ground state among collinear orders", "method": {"name": "r²SCAN", "program": "dft", "known_error": "On metals of V to Ni other than oxides and halides in our tests, it told rightly whether a magnet has a net moment or is an antiferromagnet in 82 of 96, made strong magnets' net moments 14% too large on average, and gave moments to 13 of 22 that have no magnetic order. Its competing phases and elements may have used any of our builds. Put on one zero, their energies agreed within 0.13 meV per atom in nine of ten, but about one magnetic run in fifty ended in another state."}, "notes": ["r²SCAN puts the magnetic metals Cr, Fe and Co too low in energy beside many of their compounds, so one that has been made can seem unstable, most of all where that element is among its competing phases."], "values": {"magnetic_order": "none", "kind_of_order_is_decided_in_this_method": true, "net_moment_μB_per_formula_unit": 0.0}, "structure": {"cell": {"a": 12.34, "b": 5.76, "c": 9.303, "beta": 112.95}, "sites": [["La", "4i", 0.1006, 0, 0.2261], ["La", "4i", 0.1544, 0, 0.6646], ["La", "4i", 0.3696, 0, 0.0764], ["Mg", "4i", 0.3986, 0, 0.5484], ["Co", "4i", 0.1276, 0, 0.9363]], "relaxed_in": "r²SCAN", "starting_structure": "a calculated one from the Alexandria database"}, "ground_state": {"method": "r²SCAN", "program": "dft", "energy_above_hull_meV_per_atom": 74}, "notes_on_the_results": {"notes": ["No lower state came from starting with parallel or opposed spins."]}}